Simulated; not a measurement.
{"formula": "Ca2Ru2Ga", "space_group": "Immm", "property": "Mössbauer parameters", "of": {"nucleus": "99Ru"}, "method": {"name": "r²SCAN", "program": "dft", "known_error": "In our tests its isomer shifts missed 11 measured ones by 0.06 mm/s on average, of a range of 1.9."}, "notes": ["The parameters are for atoms at rest. Velocities are for the γ ray of 89.4 keV. The coupling is eQVzz, for the excited level's tabulated quadrupole moment Q of +231 mb (Stone, IAEA, INDC(NDS)-0833, 2021).", "The isomer shift is against Ru metal, from the density at the nucleus by a straight line that is fitted to the measured shifts of 11 sites. Four of those are complex ions, which we calculated in salts of our own choice. We haven't compared this nucleus's calculated couplings with measured ones."], "values": {"sites": {"Ru": {"isomer_shift_mm_per_s": 0.05, "quadrupole_coupling_mm_per_s": 0.89, "Vzz_1e21_V_per_m2": 11.5, "asymmetry": 0.21, "Vzz_axis": "along b (towards a neighbouring Ru)"}}}, "structure": {"cell": {"a": 4.354, "b": 5.049, "c": 9.431}, "sites": [["Ca", "4i", 0, 0, 0.3031], ["Ru", "4g", 0, 0.2654, 0], ["Ga", "2b", 0, 0.5, 0.5]], "relaxed_in": "r²SCAN", "starting_structure": "a calculated one from the Alexandria database"}, "ground_state": {"method": "r²SCAN", "program": "dft", "energy_above_hull_meV_per_atom": 22, "magnetic_order": "none"}, "notes_on_the_results": {"notes": ["By Löwdin's projections, Ru's d orbitals hold 7.48 electrons, and dxy + dx²−y² − (dxz + dyz)/2 − dz² is +0.50, with z along the axis of Vzz. These counts move charge from anions to cations, so they compare only between sites with like neighbours, and to about 0.03 electron. A positive imbalance makes Vzz more positive, but uneven p orbitals, which aren't counted, often outweigh it."]}, "run_times": {"this_property": ["r²SCAN single point with electric field gradients (5 atoms, 4,000 k-points): 16 s on 16 vCPUs (AMD EPYC).", "r²SCAN single point with electric field gradients (5 atoms, 2,000 k-points): 25 s on 4 vCPUs (AMD EPYC).", "r²SCAN single point (5 atoms, 864 k-points): 17 s on 4 vCPUs (AMD EPYC).", "Together these used 7.1 vCPU-minutes."]}}